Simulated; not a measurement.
{"formula": "La2Pt6GaB", "space_group": "I4mm", "property": "optical response and colour of a metal", "method": {"name": "r²SCAN", "program": "dft", "known_error": "In our tests on 21 metals, its reflectance near 633 nm missed the measured one by 4 percentage points in the median, but by 19 to 28 in copper, TiN and AuAl₂, and in an earlier test by 38 in VN."}, "notes": ["The spectrum is that of independent particles, without local fields or spin–orbit coupling. The free electrons' damping isn't calculated, but taken as 0.1 eV. The transitions between bands are smeared by 0.1 eV, and their lifetimes, which would smooth peaks and dips, are left out.", "A reflectance is a flat surface's at normal incidence, and the colour is that of its mirror reflection in daylight. They and ε are means over polarisations. The film is free-standing and has that mean ε, and the sunlight is AM1.5G. The sphere is far smaller than the wavelength, and a value for a range is a mean over photon energy.", "r²SCAN misplaces the f levels of La, so the transitions from or to them are unreliable.", "The lowest plasmon is taken as the first energy at which ε₁ rises through zero with an ε₂ under 2, or under 5 if that zero is sharp. The strongest peak of energy loss can lie far higher. Over 8 eV ε₁ often grazes zero, so the plasmon can be many eV wide, and another zero could have counted. Its energy hasn't been tested against measurement."], "values": {"unscreened_plasma_energy_of_free_electrons_eV": 3.57, "polarisation_of_plasmon_and_onset": "none, as they are those of the mean ε", "lowest_plasmon_eV": 13.16, "interband_onset_eV": null, "reflectance_percent": {"450 nm": 53, "550 nm": 54, "633 nm": 60, "650 nm": 63}, "permittivity_at_633_nm": {"ε1": -5.2, "ε2": 23}, "interband_ε2": {"0.5 eV": 16, "0.75 eV": 31, "1 eV": 40, "1.25 eV": 38, "1.5 eV": 39, "2 eV": 21, "3 eV": 15, "5 eV": 6.8}, "plasmonic_quality_−ε1/ε2_at_633_nm": 0.23, "colour_CIELAB": {"L*": 79, "a*": 2, "b*": 2, "C*": 2}, "sunlight_absorbed_by_an_opaque_piece_percent": 41, "daylight_through_a_10_nm_film_percent": 21, "width_of_hyperbolic_range_eV": 0.0, "absorption_of_a_small_sphere_in_water_um2_per_um3": {"400 to 700 nm": 14, "700 to 1350 nm": 3.3}, "mean_interband_ε2_from_800_to_2500_nm": 35}, "structure": {"cell": {"a": 5.861, "c": 10.635}, "sites": [["La", "4b", 0, 0.5, 0], ["Pt", "2a", 0, 0, 0.054], ["Pt", "2a", 0, 0, 0.5704], ["Pt", "8c", 0.2366, 0.2366, 0.7498], ["Ga", "2a", 0, 0, 0.3496], ["B", "2a", 0, 0, 0.8529]], "relaxed_in": "r²SCAN", "starting_structure": "a calculated one from the Alexandria database"}, "ground_state": {"method": "r²SCAN", "program": "dft", "energy_above_hull_meV_per_atom": 37, "magnetic_order": "none"}, "notes_on_the_results": {"notes": ["The free electrons' plasma energy is 3.57 eV (3.5 across c and 3.7 along c). The mean ε₁ first rises through zero at 0.48 eV, but with an ε₂ of 26 that is too damped to count as a plasmon. The lowest zero that is sharp, or has little loss, is the plasmon at 13.16 eV.", "Up to 8 eV, the mean ε₂ of the transitions between bands has a local peak of 40 at 1.0 eV. It is already over 1 at 0.3 eV, the lowest energy that is looked at, so no onset is given. A clear window, in which it stays under 1 just above the plasmon, is looked for only where the plasmon lies under 5 eV.", "At 633 nm, depending on the polarisation, it reflects 62% across c and 57% along c, a contrast of 5 points.", "The absorption of a small sphere of it in water has no strong, clear peak between 0.5 and 5 eV, but rises to 72 μm² per μm³ by 5 eV. The sphere's plasmon needs ε₁ near −3.5 and a small ε₂.", "From 5.57 eV to 6.75 eV, ε₁ is negative for one polarisation and positive for another, and that is the widest of several such stretches. But to count as hyperbolic it has to be larger in size than ε₂ in both, and no such range is 0.05 eV wide. Within that stretch it comes nearest at 6.16 eV, where ε is −0.85 + 5.2i across c and 0.72 + 6.0i along c."]}, "run_times": {"this_property": ["r²SCAN single point with independent-particle optics (10 atoms, 392 k-points, 196-point k-mesh for the optics, 182 bands, k·p interpolation between the k-points): 1.9 min on 4 vCPUs (AMD EPYC)."]}}